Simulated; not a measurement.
{"formula": "Sr4GdBiO8", "space_group": "P2/m", "property": "effective masses", "method": {"name": "r²SCAN without spin–orbit coupling or phonons, as the bare bands' conductivity masses, averaged over each edge's carriers at 300 K", "program": "The DFT code and BoltzTraP2 26.3.1", "known_error": "We have no test on magnets or on bands as narrow as its holes', whose masses depend strongly on the functional, and whose real carriers often hop as small polarons."}, "notes": ["A carrier's mass is the harmonic mean over directions.", "The distance to the next band is the least at one k-point, among the states within 0.1 eV of the edge.", "The moments are held in their order, which a real crystal may have lost at 300 K. Another order, even of nearly the same energy, can halve or double a heavy mass.", "Values are capped at 50 mₑ. A heavier mass is only rough, and the interpolation's noise can make it far too light.", "The remaining notes are on the crystal's structure and ground state.", "r²SCAN can choose the wrong magnetic order, or give one to a crystal that really has none."], "caution": "Some of these results are doubtful; see the notes after them.", "values": {"electron_mass_mₑ": 0.65, "electron_masses_by_direction_mₑ": {"along b": 0.52, "at 19° from c": 0.66, "at 19° from the normal to the bc plane": 0.87}, "electron_density_of_states_mass_mₑ": 0.59, "effective_density_of_conduction_states_at_300_K_per_cm3": 1.1e+19, "distance_to_the_next_conduction_band_of_its_spin_eV": 1.31, "hole_mass_mₑ": 3.5, "hole_masses_by_direction_mₑ": {"along b": 1.3, "along a": 14, "along c": "over 50"}, "hole_density_of_states_mass_mₑ": 8.9, "effective_density_of_valence_states_at_300_K_per_cm3": 6.7e+20, "distance_to_the_next_valence_band_of_its_spin_eV": 0.02}, "structure": {"cell": {"a": 6.194, "b": 3.524, "c": 10.252, "beta": 90.36}, "sites": [["Sr", "2m", 0.0643, 0, 0.311], ["Sr", "2m", 0.4242, 0, 0.8271], ["Gd", "1b", 0, 0.5, 0], ["Bi", "1h", 0.5, 0.5, 0.5], ["O", "2m", 0.2322, 0, 0.055], ["O", "2m", 0.2868, 0, 0.5443], ["O", "2n", 0.1437, 0.5, 0.795], ["O", "2n", 0.3696, 0.5, 0.3167]], "relaxed_in": "r²SCAN", "starting_structure": "a calculated one, made by putting other elements into a structure from the Materials Project or the Crystallography Open Database and relaxing it with the learned potential PET-OMat"}, "ground_state": {"method": "r²SCAN", "program": "dft", "energy_above_hull_meV_per_atom": 47, "magnetic_order": "antiferromagnetic"}, "notes_on_the_results": {"notes": ["Holes: 1.28 mₑ along b, 14.2 along a and over 460 along c, with a harmonic mean of 3.52. Their density-of-states mass, with all bands and valleys, is 8.90 mₑ. At the edge's own wavevector, the next band of its spin lies 0.13 eV lower. Among the states within 0.1 eV of the edge, that vertical distance falls to about 0.02 eV.", "The gap of these bands, 0.38 eV, is well under HSE06's, 1.25, so their edges may be other states than the real ones, or have other shapes.", "The magnetic cell is twice as large as the crystal's primitive cell. That folds the bands, so the next band can be the same one, brought from another wavevector.", "The remaining notes are on the crystal's structure and ground state.", "In r²SCAN, a gap as narrow as this crystal's is often half the real one, or less."]}, "run_times": {"this_property": ["r²SCAN single point with band energies, 5 runs (28 atoms, 96 k-points, spin-polarised): from 52 s (bands at 39 k-points) to 4.1 min (bands at 320 k-points) on 16 vCPUs (Intel Xeon), summing to 11 min.", "BoltzTraP2, band interpolation and Boltzmann transport (28 atoms, 10 bands, 519 irreducible k-points): 6 s on 4 vCPUs (AMD EPYC).", "Together these used 2.9 vCPU-hours."]}}